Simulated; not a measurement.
{"formula": "CuGaO2", "space_group": "R-3m", "property": "a first look at the phonon spectrum and its stability", "method": {"name": "harmonic phonons in a learned potential, starting from the crystal as relaxed in r²SCAN", "program": "the learned potential PET-MAD", "settings": {"potential": "PET-MAD"}, "run_in": "PET-MAD", "by_quantity": ["standard entropy: PET-MAD, harmonic, on a structure that the potential relaxed and DFT didn't, at 298 K", "heat capacity: PET-MAD, harmonic, at constant volume, on a structure that the potential relaxed and DFT didn't, at 298 K", "highest phonon at Γ without LO–TO splitting: PET-MAD, harmonic, on a structure that the potential relaxed and DFT didn't"], "in_general": "The potential, and not DFT, relaxes the crystal. Force constants come from moving each atom in a supercell. A potential has no electric fields or spins, so the LO–TO splitting is missing. In PET-MAD, 14 of 217 non-magnetic crystals known at room temperature have imaginary modes, and nine in ten of the stable ones' entropies lie within 8% of measured ones (CRC Handbook; Robie and Hemingway, 1995). The potential gives the forces, and no DFT is run. Our own scripts relax the crystal, and find the force constants and frequencies at the calculated wavevectors. phonopy interpolates, and the scripts sum over its modes."}, "notes": ["Harmonic phonons in the learned potential PET-MAD, which learned r²SCAN, from moving each atom in a supercell at least 11 Å across. The potential itself relaxed the crystal, to 10.91 Å³ per atom, and every value here is for that structure, which DFT didn't relax. The potential has no electric fields, so a polar insulator's LO–TO splitting is missing, and the top of its spectrum may be too low.", "Dispersion: every mode's frequency in cm⁻¹ along three lines from Γ, in the reciprocal axes of the conventional cell, up to the wave that doubles the primitive cell. A point with * is interpolated."], "values": {"has_no_imaginary_phonon_by_a_learned_potential": true, "lowest_optical_phonon_at_Γ_(negative_if_imaginary)_by_a_learned_potential_in_cm⁻¹": 133, "highest_phonon_at_Γ_without_the_LO_shift_by_a_learned_potential_in_cm⁻¹": 715, "lowest_phonon_among_the_waves_that_double_the_cell_(negative_if_imaginary)_by_a_learned_potential_in_cm⁻¹": 56, "most_imaginary_phonon_(negative_or_0_if_there_is_none)_by_a_learned_potential_in_cm⁻¹": 0, "top_of_the_phonon_spectrum_by_a_learned_potential_in_cm⁻¹": 755, "mean_phonon_frequency_by_a_learned_potential_in_cm⁻¹": 344, "ratio_of_the_lowest_phonon_gap's_upper_edge_to_its_lower_(1_if_there_is_no_gap)_by_a_learned_potential": 1.08, "zero-point_energy_by_a_learned_potential_in_meV_per_atom": 64.0, "vibrational_entropy_at_298_K_by_a_learned_potential_in_J/(K·mol_of_atoms)": 20.9, "harmonic_heat_capacity_at_298_K_by_a_learned_potential_in_J/(K·mol_of_atoms)": 19.3}, "structure": {"cell": {"a": 2.966, "c": 17.148}, "sites": [["Cu", "3a", 0, 0, 0], ["Ga", "3b", 0, 0, 0.5], ["O", "6c", 0, 0, 0.1079]], "relaxed_in": "r²SCAN", "starting_structure": "a calculated one from the Materials Project"}, "notes_on_the_results": {"notes": ["Stability: no mode is imaginary at the wavevectors that were calculated, and the interpolation finds none between them, though it can miss a weak instability to a uniform strain.", "At Γ the optical modes are at 133 (×2), 341, 362 (×2), 386 (×2), 606 and 715 cm⁻¹. The whole spectrum's top is 755 cm⁻¹.", "On the zone's boundary, where a wave doubles the cell, the lowest mode at each point is 56 cm⁻¹ at q = (0, 0, 3/2), 69 cm⁻¹ at q = (0, 1/2, 1) and 81 cm⁻¹ at q = (1/2, 0, 1/2). The softest has 72% of its kinetic energy on Ga and 28% on O, and moves the atoms mostly perpendicular to c. Here q is in the reciprocal axes of the conventional cell.", "Branches, with each element's share of their kinetic energy: 10 from 0 to 560 cm⁻¹ (41% O, 30% Ga, 29% Cu); 2 from 606 to 755 cm⁻¹ (93% O). The gap between them is 46 cm⁻¹ wide, and the frequency of its upper edge is 1.08 times that of its lower edge.", "The mean frequency is 344 cm⁻¹. By element it is 162 for Cu, 234 for Ga and 490 for O. At 298 K the root-mean-square displacement along one axis, averaged over all directions, is 0.103 Å for Cu, 0.068 Å for Ga and 0.072 Å for O.", "The zero-point energy is 64.0 meV per atom, and the vibrational free energy, with it, is 34 meV per atom at 298 K, −57 at 600 K and −234 at 1000 K. At 298 K the entropy is 20.9 and the heat capacity at constant volume 19.3 J/(K·mol of atoms), which is 77% of 3R. These leave out anharmonicity, thermal expansion and any part of the electrons or spins.", "Along (ζ, 0, 0), ζ = 0: 0 (×3), 133 (×2), 341, 362 (×2), 386 (×2), 606, 715; ζ = 3/8*: 88, 99, 121, 178, 241, 320, 359, 448, 470, 551, 630, 663; ζ = 3/4: 92, 98, 142, 161, 235, 276, 362, 424, 434, 509, 626, 714; ζ = 9/8*: 74, 90, 117, 141, 178, 291, 347, 403, 406, 438, 654, 738; ζ = 3/2: 69, 107, 146, 185, 220, 338, 367, 466, 496, 504, 616, 679.", "Along (ζ, ζ, 0), ζ = 0: as above; ζ = 1/6*: 83, 96, 97, 177, 257, 273, 397, 399, 461, 556, 618, 673; ζ = 1/4: 89, 97, 131, 210, 257, 309, 425, 429, 470, 538, 636, 650; ζ = 1/3*: 85, 93, 148, 203, 288, 299, 440, 445, 460, 526, 629, 656; ζ = 1/2: 69, 107, 146, 185, 220, 338, 367, 466, 496, 504, 616, 679.", "Along (0, 0, ζ), ζ = 0: as above; ζ = 3/8*: 18 (×2), 71, 130 (×2), 334, 362 (×2), 386 (×2), 619, 723; ζ = 3/4*: 35 (×2), 121 (×2), 136, 313, 364 (×2), 384 (×2), 651, 740; ζ = 9/8*: 50 (×2), 110 (×2), 193, 282, 366 (×2), 383 (×2), 686, 752; ζ = 3/2: 56 (×2), 105 (×2), 232, 251, 366 (×2), 382 (×2), 702, 755."]}, "run_times": {"this_calculation": ["The learned potential PET-MAD, relaxation, and finite-displacement phonons in a supercell (128 atoms, 24 displacements): 24 s on 4 vCPUs (AMD EPYC).", "phonopy, phonon spectrum and thermal properties from given force constants (4 atoms): 2 s on 4 vCPUs (Intel Xeon).", "phonopy, phonon dispersion from given force constants (4 atoms): 2 s on 4 vCPUs (Intel Xeon).", "Together these used 1.9 vCPU-minutes."]}}